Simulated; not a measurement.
{"formula": "BaLaCo2O6", "space_group": "P4/mmm", "property": "altermagnetism and spin splitting", "method": {"name": "r²SCAN+U (U = 2.3 eV on Co)", "program": "dft", "known_error": "Its classing of a given order agreed with a second analysis for all 137 antiferromagnets in our tests, so it is as sure as the calculated order and structure."}, "notes": ["These values belong to the calculated collinear order, which may well not be the real one, and another order would have others.", "The remaining notes are on the crystal's structure and ground state.", "r²SCAN+U can choose the wrong magnetic order, or give one to a crystal that really has none."], "caution": "The crystal's structure or ground state is in some doubt; see the notes after the results.", "structure": {"cell": {"a": 3.953, "c": 7.661}, "sites": [["Ba", "1a", 0, 0, 0], ["La", "1b", 0, 0, 0.5], ["Co", "2h", 0.5, 0.5, 0.2509], ["O", "1c", 0.5, 0.5, 0], ["O", "1d", 0.5, 0.5, 0.5], ["O", "4i", 0, 0.5, 0.269]], "relaxed_in": "r²SCAN+U (U = 2.3 eV on Co)", "starting_structure": "a calculated one from the Materials Project"}, "values": {"is_altermagnet": false, "largest_spin_moment_within_a_sphere_μB": 2.7}, "ground_state": {"method": "r²SCAN+U", "program": "dft", "energy_above_hull_meV_per_atom": 69, "magnetic_order": "antiferromagnetic"}, "notes_on_the_results": {"notes": ["In the calculated order, spins are opposed in all of the Co–Co pairs at 3.82 Å and in all at 3.84 Å. The real crystal's pattern can be another.", "It isn't an altermagnet, since an inversion takes one spin's atoms to the other's, which makes the two spins' bands the same at every k-point. None of the orders that were searched is one.", "The remaining notes are on the crystal's structure and ground state.", "Learned potentials relaxed some other structures of this formula and put them higher, and DFT didn't calculate them, so one may still be lower.", "The crystal comes out as a metal with its U, which suits insulators: a U favours moments, and an order of charges or orbitals that would open a gap can be missed."]}}